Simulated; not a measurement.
{"formula": "Pt12AgZn3", "space_group": "P4/mmm", "property": "optical response and colour of a metal", "method": {"name": "r²SCAN", "program": "dft", "known_error": "In our tests on 21 metals, its reflectance near 633 nm missed the measured one by 4 percentage points in the median, but by 19 to 28 in copper, TiN and AuAl₂, and in an earlier test by 38 in VN."}, "notes": ["The spectrum is that of independent particles, without local fields or spin–orbit coupling. The free electrons' damping isn't calculated, but taken as 0.1 eV. The transitions between bands are smeared by 0.1 eV, and their lifetimes, which would smooth peaks and dips, are left out.", "A reflectance is a flat surface's at normal incidence, and the colour is that of its mirror reflection in daylight. They and ε are means over polarisations. The film is free-standing and has that mean ε, and the sunlight is AM1.5G. The sphere is far smaller than the wavelength, and a value for a range is a mean over photon energy.", "The lowest plasmon is taken as the first energy at which ε₁ rises through zero with an ε₂ under 2, or under 5 if that zero is sharp."], "values": {"unscreened_plasma_energy_of_free_electrons_eV": 5.33, "least_unscreened_plasma_energy_over_polarisations_eV": 5.22, "polarisation_of_plasmon_and_onset": "none, as they are those of the mean ε", "lowest_plasmon_eV": null, "interband_onset_eV": null, "reflectance_percent": {"450 nm": 61, "550 nm": 68, "633 nm": 69, "650 nm": 69}, "permittivity_at_633_nm": {"ε1": -13, "ε2": 23}, "interband_ε2": {"0.5 eV": 110, "0.75 eV": 64, "1 eV": 56, "1.25 eV": 37, "1.5 eV": 31, "2 eV": 22, "3 eV": 12, "5 eV": 4.6}, "plasmonic_quality_−ε1/ε2_at_633_nm": 0.59, "colour_CIELAB": {"L*": 86, "a*": -1, "b*": 6, "C*": 6}, "sunlight_absorbed_by_an_opaque_piece_percent": 28, "daylight_through_a_10_nm_film_percent": 20, "width_of_hyperbolic_range_eV": 0.0, "absorption_of_a_small_sphere_in_water_um2_per_um3": {"400 to 700 nm": 15, "700 to 1350 nm": 3.0}, "mean_interband_ε2_from_800_to_2500_nm": 53}, "structure": {"cell": {"a": 3.919, "c": 15.621}, "sites": [["Pt", "1a", 0, 0, 0], ["Pt", "1b", 0, 0, 0.5], ["Pt", "2g", 0, 0, 0.2529], ["Pt", "4i", 0, 0.5, 0.1303], ["Pt", "4i", 0, 0.5, 0.3763], ["Ag", "1c", 0.5, 0.5, 0], ["Zn", "1d", 0.5, 0.5, 0.5], ["Zn", "2h", 0.5, 0.5, 0.2529]], "relaxed_in": "r²SCAN", "starting_structure": "a calculated one from the Alexandria database"}, "ground_state": {"method": "r²SCAN", "program": "dft", "energy_above_hull_meV_per_atom": 18, "magnetic_order": "none"}, "notes_on_the_results": {"notes": ["The free electrons' plasma energy is 5.33 eV (5.4 across c and 5.2 along c). The mean ε₁ first rises through zero at 5.36 eV, but with an ε₂ of 4.7 that is too damped to count as a plasmon. With such a loss a zero counts only if its width is under a fifth of its energy, and this one's width is 2.41 eV. The mean ε has no plasmon up to 24 eV.", "The mean ε₂ of the transitions between bands is already over 1 at 0.3 eV, the lowest energy that is looked at, so no onset is given.", "Between 0.5 and 5 eV, a small sphere of it in water absorbs with its most prominent peak at 4.92 eV, where its cross-section for each volume is 98 μm² per μm³ and ε is −1.8 + 4.8i. The sphere's plasmon needs ε₁ near −3.5 and a small ε₂.", "From 6.44 eV to 6.57 eV, ε₁ is negative for one polarisation and positive for another, and that is the widest of several such stretches. But to count as hyperbolic it has to be larger in size than ε₂ in both, and no such range is 0.05 eV wide. Within that stretch it comes nearest at 6.52 eV, where ε is −0.22 + 4.7i across c and 0.05 + 4.8i along c."]}, "run_times": {"this_property": ["r²SCAN single point with independent-particle optics (16 atoms, 256 k-points, 128-point k-mesh for the optics, 273 bands, k·p interpolation between the k-points): 5.6 min on 4 vCPUs (Intel Xeon)."]}}